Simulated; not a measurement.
{"material": "amorphous As₂₃Si₁₆Sb₁₂Te₄₄.₁Se₄.₉", "family": "chalcogenide glasses", "design": {"Ge": 0, "As": 23, "Sb": 12, "Si": 16, "Ga": 0, "chalcogens": {"Te": 90, "Se": 10}}, "nominal_atomic_percent": {"As": 23, "Si": 16, "Sb": 12, "Te": 44.1, "Se": 4.9}, "method": "One small cell of this glass, which a learned potential quenched from the melt. r²SCAN-D3 in the DFT code relaxed the atoms without spin, in a cell whose volume the potential had set, and HSE06 was run on the result. A gap lies between a cell's highest filled and lowest empty levels at Γ. The gap without tail states leaves about four orbitals per hundred atoms out of each band. The formation energy is from the elements' crystals, with no correction. The quench is many orders of magnitude faster than any real melt's, and the glass has no hydrogen or pores, so a deposited film may be denser or lighter. This composition may crystallise or unmix when it is really melted. In tests r²SCAN-D3 lowered the potential's resting cells by 20 to 75 meV/atom, so the potential's structures are approximate. No glass with Sb and without Ge was compared with measurements. In such selenides this potential has given Sb four Se at 2.72 Å, where measured Ge–Ga–Sb–Se glasses have three at 2.58 Å, so this network may be its artefact.", "check_against_measurements": "None of these values has been checked against measurements.", "atoms_in_the_cell": {"As": 19, "Sb": 9, "Se": 4, "Si": 13, "Te": 36}, "shows_crystalline_order": false, "formation_energy_ev_per_atom": 0.013, "r2scan_gap_ev": 0.628, "r2scan_gap_without_tail_states_ev": 1.229, "hse06_gap_ev": 0.902, "hse06_gap_without_tail_states_ev": 1.601, "relaxation": {"converged": true, "steps": 13, "energy_change_ev": -1.331, "largest_force_left_ev_per_angstrom": 0.046}, "structure_from_the_learned_potential": {"cubic_cell_side_angstrom": 13.865, "positions_angstrom": {"As": [[0.231, 3.52, 5.206], [1.274, 12.813, 3.584], [6.591, 8.777, 9.502], [10.005, 2.816, 9.13], [4.127, 2.859, 11.167], [13.116, 1.999, 2.95], [3.612, 10.844, 7.888], [2.932, 2.832, 2.308], [0.619, 8.827, 10.8], [6.947, 10.235, 6.019], [9.473, 8.027, 0.198], [2.839, 0.953, 5.894], [13.428, 8.749, 8.463], [12.121, 12.567, 1.462], [5.86, 11.964, 1.209], [10.447, 5.865, 11.581], [2.902, 7.919, 10.657], [12.488, 1.046, 0.617], [7.94, 9.68, 13.032]], "Sb": [[7.721, 2.745, 10.55], [12.565, 13.467, 4.015], [11.038, 12.077, 9.064], [1.028, 4.9, 1.349], [11.824, 9.344, 13.605], [7.15, 2.77, 3.709], [8.454, 12.024, 0.443], [1.364, 11.281, 11.686], [0.639, 2.974, 9.53]], "Se": [[1.44, 7.801, 7.172], [9.252, 10.102, 6.908], [6.942, 12.509, 9.224], [8.975, 1.129, 12.196]], "Si": [[10.841, 1.889, 11.154], [10.905, 2.844, 3.143], [9.683, 8.755, 2.45], [3.848, 1.95, 7.812], [2.501, 3.033, 4.667], [6.004, 10.673, 8.173], [3.237, 8.514, 8.372], [0.623, 12.403, 1.332], [10.422, 5.841, 4.298], [4.318, 4.779, 2.508], [8.797, 8.596, 8.584], [7.513, 13.731, 7.376], [10.665, 5.081, 9.364]], "Te": [[3.173, 6.69, 1.338], [13.06, 5.314, 8.675], [12.156, 7.195, 5.547], [7.943, 5.217, 11.938], [3.757, 10.41, 5.283], [6.594, 12.736, 5.26], [9.052, 6.195, 7.748], [13.504, 11.345, 7.862], [10.493, 9.098, 10.34], [0.359, 0.99, 6.821], [12.517, 0.058, 10.753], [9.121, 1.29, 2.298], [5.353, 7.238, 7.768], [1.15, 10.306, 4.33], [6.635, 4.571, 1.602], [4.978, 1.066, 2.996], [10.898, 5.08, 1.906], [3.321, 0.636, 9.914], [1.848, 3.914, 11.993], [0.519, 5.954, 4.037], [9.074, 11.117, 3.011], [3.971, 10.264, 11.29], [6.396, 2.213, 7.352], [10.024, 0.07, 7.016], [1.655, 10.313, 0.458], [2.804, 4.231, 8.162], [11.849, 3.764, 12.531], [4.953, 13.024, 12.825], [10.262, 3.593, 5.498], [13.454, 7.236, 12.678], [5.896, 9.365, 0.752], [12.225, 8.8, 2.531], [4.275, 4.871, 5.053], [8.386, 7.296, 4.085], [5.242, 1.875, 13.379], [1.136, 0.578, 13.78]]}}, "structure_relaxed_by_dft": {"cubic_cell_side_angstrom": 13.865, "positions_angstrom": {"As": [[0.25, 3.35, 5.461], [1.633, 12.8, 3.459], [6.646, 8.766, 9.515], [9.785, 2.783, 9.145], [4.216, 3.06, 11.182], [13.2, 2.001, 3.303], [3.728, 10.718, 7.634], [2.658, 2.806, 2.291], [0.68, 8.862, 10.806], [7.067, 10.194, 5.96], [9.43, 8.411, 0.096], [2.939, 0.808, 5.864], [13.293, 8.619, 8.622], [12.26, 12.81, 1.523], [5.339, 11.813, 1.423], [10.585, 5.773, 11.675], [2.989, 8.001, 10.633], [12.81, 1.178, 0.753], [7.76, 9.979, 13.127]], "Sb": [[7.606, 2.838, 10.727], [12.977, 13.351, 4.247], [10.759, 12.066, 8.944], [0.799, 4.921, 1.641], [11.813, 9.649, 13.537], [7.103, 2.835, 3.53], [7.92, 12.239, 0.762], [1.379, 11.419, 11.715], [0.59, 3.11, 9.765]], "Se": [[1.371, 7.819, 7.26], [9.336, 10.024, 6.883], [6.98, 12.483, 9.126], [8.846, 0.963, 12.093]], "Si": [[10.701, 1.765, 11.067], [10.952, 2.82, 3.29], [9.742, 8.951, 2.376], [3.882, 1.939, 7.761], [2.501, 2.915, 4.695], [6.095, 10.606, 8.077], [3.283, 8.479, 8.308], [0.717, 12.48, 1.283], [10.501, 5.863, 4.21], [4.137, 4.687, 2.404], [8.889, 8.567, 8.628], [7.44, 13.733, 7.227], [10.619, 4.959, 9.451]], "Te": [[3.034, 6.562, 1.177], [12.973, 5.201, 8.538], [12.284, 7.299, 5.261], [8.092, 5.27, 12.091], [3.911, 9.666, 5.15], [6.328, 12.652, 5.279], [9.062, 6.157, 7.822], [13.35, 11.218, 7.993], [10.543, 9.095, 10.402], [0.474, 0.825, 6.848], [12.371, 13.795, 10.646], [9.203, 1.28, 2.378], [5.405, 7.109, 7.847], [1.396, 10.316, 4.265], [6.421, 4.572, 1.354], [5.103, 1.008, 2.94], [11.052, 4.971, 1.928], [3.433, 0.807, 10.004], [1.952, 4.203, 12.034], [0.741, 5.965, 4.324], [9.119, 11.261, 3.088], [3.957, 10.466, 11.062], [6.399, 2.258, 7.323], [9.917, 0.041, 6.731], [1.592, 10.303, 0.407], [2.744, 4.19, 8.114], [11.938, 3.57, 12.374], [4.816, 13.004, 12.924], [10.236, 3.725, 5.534], [13.464, 7.433, 12.678], [5.701, 9.251, 0.745], [12.307, 8.869, 2.353], [4.172, 4.838, 4.971], [8.518, 7.369, 3.974], [5.217, 1.944, 13.467], [1.306, 0.576, 13.65]]}}, "run_times": ["a learned potential's quench at 0.5 K/ps in LAMMPS, 4 melts to a run, 4 runs (399 to 401 atoms): 4,347 to 6,270 s each on 4 vCPUs (AMD EPYC, Intel Xeon).", "a learned potential's quench of 6 small cells in LAMMPS (80 atoms): 188 s on 4 vCPUs (AMD EPYC).", "r²SCAN-D3 relaxation, 6 runs (79 to 81 atoms): 113 to 401 s each on 16 vCPUs (AMD EPYC, Intel Xeon).", "r²SCAN-D3 single point, 6 runs (79 to 81 atoms): 9 to 27 s each on 16 vCPUs (AMD EPYC, Intel Xeon).", "HSE06 single point, 6 runs (79 to 81 atoms): 27 to 50 s each on 16 vCPUs (AMD EPYC, Intel Xeon)."]}